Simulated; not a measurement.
{"fragment": "Al(EtCp)I", "formula": "AlC7H9I", "abbreviations": {"EtCp": "ethylcyclopentadienyl, C7H9"}, "face": "Ni₂Al₃(10-11)", "about": "Part of a network of reactions for the thermal atomic layer deposition of Ni2Al3 on itself. The slab was cut from the crystal at rev-vdW-DF2's lattice (a = 4.023, c = 4.895 Å), and is 8.5 Å thick, with its lowest 56% of atoms held and Al outermost. In rev-vdW-DF2 it had the lowest surface energy of 27 endings of 9 low-index faces that aren't polar, each in its smallest cell, at chemical potentials midway between those of the film's equilibria with its two neighbouring solids. In rev-vdW-DF2's tests of this slab with Cl, CO and an adatom, a finer k-mesh than the energies' moved an energy of adsorption by up to 0.01 eV (0.9%), a wider cell (where the site was the same) by 0.01 eV (0.9%), and more held layers by 0.04 eV (2.9%), where the percentages are of those energies' mean size.", "method": "Plane-wave PAW DFT. rev-vdW-DF2 made the structures and vibrations, from starts that learned potentials proposed, and r²SCAN+rVV10, optB88-vdW and RPBE are single points on those structures. optB88-vdW is close kin to rev-vdW-DF2, so their agreement shows little, and RPBE has no dispersion, so it binds large fragments too weakly. A star marks what is adsorbed. Each fragment is alone in its cell on a clean face, where a film that grows is crowded and rough. Energies are electronic, with no zero-point energy unless they say so. The slab is Al60Ni30, with its lowest 50 atoms held, in a cell of 1.21 nm² by 27.5 Å, with a dipole correction. Its k-mesh is 2×2 shifted for structures and 3×3 for energies, which are extrapolated from a Gaussian smearing of 0.2 eV. Each energy had a search for lower electronic states. rev-vdW-DF2's also tested for a magnet, and the other methods have spin only where it found one. Free molecules and solids were relaxed in rev-vdW-DF2 too, in cells and meshes of their own, and each method has one cutoff for them and the slab. Atoms count as bonded within 1.22 times the sum of their covalent radii plus 0.1 Å, and hollows of different stacking aren't told apart. Wavenumbers are with the slab held still, so by the reduced mass the stretch of a bond to one of its atoms is too low, by up to about half where that atom is much the lighter.", "search": "The learned potential PET-MAD relaxed 112 starts, which were made by docking it at random sites. It then tried 96 changes to the lowest. Another learned potential relaxed 144 more starts. DFT relaxed 5 of the proposed structures.", "known_errors": ["Against 9 binding energies of H, O and small molecules on Ru, Rh and Ir, derived from measurements, the mean absolute error was 0.33 eV (29% of the mean size) in rev-vdW-DF2, 0.49 (43%) in r²SCAN+rVV10, 0.33 (29%) in optB88-vdW and 0.29 (25%) in RPBE. In rev-vdW-DF2, all of them were too strong. RPBE's error is mostly that of NH₃ and two alkanes, which it binds too weakly or not at all. In rev-vdW-DF2, 7 differences between them of over 0.2 eV (0.61 on average) were 25% off, and 100% had the right sign. So rev-vdW-DF2 missed our pass mark (0.2 eV and 25%, with differences under 50% off and 85% right in sign). Trends between faces are barely tested. No measured case had a halogen, a precursor or a large ligand, or was on Mo or a compound.", "In all 26 whole reactions that were checked against tabulated enthalpies (of metal halides, carbonyls and RuO₄), all four methods put the way from the gaseous precursor to the film too far uphill, by a mean 1.6 to 1.9 eV a molecule (47% to 57% of the mean size). Their spread doesn't show this error, and how it's shared among the steps is unknown.", "A random 75 early fragments were searched again, about three times as hard and from another seed. In rev-vdW-DF2 that found a state over 0.1 eV lower (3% of a mean formation energy) in 6 of them, by at most 0.8 eV. The larger ones among them had had about 50 to 65 starts on PET-MAD, where later ones have 112."], "first_starts_that_became_something_else_on_PET-MAD": {"Al(EtCp)* + I*": 64}, "formation_energy_eV": {"reaction": "Al(solid) + 7 CH4(g) + HI(g) → Al(EtCp)I* + 10 H2(g)", "rev-vdW-DF2": 4.03, "r²SCAN+rVV10": 4.87, "optB88-vdW": 3.77, "RPBE": 6.35, "range": "2.58 eV, 54% of their mean size (1.10 eV without RPBE)", "signs": "agree"}, "in_rev-vdW-DF2": {"bonded": "Al to 4 Al; C to 1 Al (×2); I to 1 Al", "bonds_to_the_slab_Å": {"Al1–Al(s)": [2.64, 2.74, 2.77, 2.78], "C10–Al(s)": [2.07], "C12–Al(s)": [2.1], "I18–Al(s)": [2.8]}, "own_bonds_Å": {"C2–C6": 1.52, "C6–C9": 1.5, "C9–C10": 1.5, "C10–C12": 1.55, "Al1–C14": 1.98, "C12–C14": 1.55, "C9–C16": 1.36, "C14–C16": 1.49, "Al1–I18": 2.83}, "bader_charge_e": -1.77, "bader_charges_e": {"Al1": 0.85, "C2": 0.03, "C6": 0.04, "C9": -0.06, "C10": -0.57, "C12": -0.59, "C14": -0.59, "C16": -0.06, "I18": -0.74}, "work_function_eV": {"clean": 3.87, "with_it": 4.0}, "largest_move_of_a_slab_atom_Å": 0.43, "poses_and_their_eV_above_it_on_the_structures_mesh": [["Al to 4 Al; C to 1 Al (×2); I to 1 Al", 0.0], ["Al to 4 Al; C to 1 Al (×2); I to 1 Al", 0.04], ["Al to 1 Al; I to 1 Al", 0.18]], "structure_Å": "Al1 0.00 0.00 1.99; C2 3.25 -4.35 3.85; H3 3.03 -4.00 4.87; H4 3.79 -3.54 3.33; H5 3.91 -5.22 3.92; C6 1.97 -4.70 3.10; H7 2.23 -5.13 2.11; H8 1.45 -5.54 3.60; C9 0.98 -3.59 2.92; C10 -0.33 -3.80 2.21; H11 -0.94 -4.57 2.74; C12 -1.00 -2.40 2.23; H13 -2.07 -2.43 2.50; C14 -0.17 -1.54 3.23; H15 -0.69 -1.29 4.17; C16 1.06 -2.34 3.45; H17 1.91 -1.97 4.03; I18 1.49 2.26 2.80; Al(s) 1.64 -1.00 0.00; Al(s) -1.62 0.93 0.13; Al(s) 1.11 1.68 0.08; Al(s) -1.03 -1.82 0.21; Al(s) -0.24 -4.53 0.27"}, "doubts": ["Some of these results are doubtful; see the notes after them."], "notes_on_the_results": {"doubts": ["In DFT 2 of its 5 starts didn't stay whole, and the lowest of those became AlI* + (EtCp)*, so this minimum may be a high and short-lived one, whose energy is no guide to how strongly the face binds it."]}, "run_times": ["a search for a fragment's poses with the learned potential PET-MAD (108 atoms): 1,800 s on 16 vCPUs (Intel Xeon).", "relaxations with a learned potential, and not DFT (108 atoms): 33 s on one shared H100.", "rev-vdW-DF2 relaxation of a slab, 6 runs (90 to 108 atoms): 31 to 1,033 s each on 16 vCPUs (AMD EPYC, Intel Xeon).", "rev-vdW-DF2 single point on a slab, with a search for lower electronic states, 3 runs (90 to 108 atoms): 22 to 587 s each on 16 vCPUs (AMD EPYC, Intel Xeon).", "r²SCAN+rVV10 single point on a slab, with a search for lower electronic states, 2 runs (90 to 108 atoms): 209 to 229 s each on 16 vCPUs (Intel Xeon).", "optB88-vdW single point on a slab, with a search for lower electronic states, 2 runs (90 to 108 atoms): 41 to 123 s each on 16 vCPUs (AMD EPYC, Intel Xeon).", "RPBE single point on a slab, with a search for lower electronic states, 2 runs (90 to 108 atoms): 57 to 205 s each on 16 vCPUs (AMD EPYC, Intel Xeon).", "rev-vdW-DF2 force constants of an adsorbate by finite differences in the DFT code, 3 runs (108 atoms): 539 to 670 s each on 16 vCPUs (AMD EPYC)."]}